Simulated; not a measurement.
{"defect": "a dangling bond on As, backed by one Al, one Ga and one In", "passivant": "O in place of the As", "place": "1.1 Å into the In₀.₅Ga₀.₅As from interface 1, the upper As-terminated (001) face of In₀.₅Ga₀.₅As under Al₂O₃", "stack": "Al₂O₃ on As-terminated In₀.₅Ga₀.₅As(001)", "series": ["one dangling bond's passivants (at H106, a dangling bond on As, backed by one Al, one Ga and one In) in a stack of Al₂O₃ on As-terminated In₀.₅Ga₀.₅As(001), by the passivant", "O in place of the As on the dangling bonds in a stack of Al₂O₃ on As-terminated In₀.₅Ga₀.₅As(001)"], "model": "The clean cell has 247 atoms and is 11.8 × 11.7 Å in the plane. It repeats 20 Å of In₀.₅Ga₀.₅As and 12 Å of amorphous Al₂O₃, with no vacuum. The cell is a periodic stack of 20 Å of In₀.₅Ga₀.₅As(001), at its own r²SCAN lattice in the plane, and 12 Å of amorphous Al₂O₃, of about 3.2 g/cm³. The alloy is ordered, with In and Ga in alternate planes that are normal to the interface. The channel's two faces have 13 As–Al and 4 As–H bonds, and 4 As–As between their own atoms. The film has just enough oxygen to close every shell. The learned potentials NEP89 and PET-MAD melted the film and cooled it over about 110 ps, with restraints that kept the faces' chosen bonds, the layers and a small dipole, and kept it from crystallising. It was chosen from several such quenches for a clean gap and a weak field in the channel, in r²SCAN. r²SCAN made and undid 12 defects in it, to let it settle, and relaxed its atoms and its period. A real interface has many local structures, and this is only one model. Its faces' As was allowed to bond to the film's metal but not to O, which sets a large dipole. Seven As atoms there are threefold. In HSE06 the film's bands, and probably its defects' levels with them, lie 1.7 eV lower against the channel than on a cation-terminated (001) face, and the barrier for electrons is 1.1 eV in place of 2.8. Measured barriers are nearer the latter.", "method": "Plane-wave PAW DFT in our DFT code, with waves that fade out about a cutoff of 510 eV and end at 561, the one k-point (¼, ¼, ¼) and 0.01 eV of Gaussian smearing. The meta-GGA r²SCAN and the screened hybrid HSE06 each relaxed all the atoms, at a fixed lattice. The learned potential PET-MAD, which knows no charge, relaxed 10 starts of the bare defect and 13 with the passivant, and proposed their forms. Rough neutral single points, and then the relaxed states' orbitals, suggested which charges could be stable with the Fermi level between about -1.6 and 1.4 eV on HSE06's scale below. No charge past ±4 was tried, nor past ±2 in a cell that differs from the clean one only by an O atom or an added H. r²SCAN relaxed the likeliest forms, and any that were built by rule, with the charge +1, 0 or −1 when bare and +1 or 0 with the passivant. HSE06 relaxed the lowest of them, and further starts. Each charge's lowest state was then solved again with a free spin and a search for lower electronic states. A charge counts only if it stays at the defect, and its periodic images are removed by this study's own solution of Komsa and Pasquarello's model for layered dielectrics. The single points are only of the charges that HSE06 holds. So small a cell can't show a shallow level. A layer's band edges are calculated apart, in the same functional on a k-mesh, and lined up by the potential at its inner atoms. They are the bulk material's, and lack a thin layer's confinement, though a monolayer's are those of the lone sheet. A crystal's have r²SCAN's shift from spin–orbit coupling, which nothing else has, and a glass's lie in the tails of its bands. No energy has vibrations or temperature.", "known_errors": "Against 10 measured activation energies of H₂'s reaction with dangling bonds and of the H's loss, with zero-point terms, HSE06 was 0.35 eV off on average (16% of their size). That missed our marks, but beat predicting no change between like cases. The others' mean misses were: HISS 0.36 eV (17%), r²SCAN 0.39 eV (18%). At the Si and Ge of a channel, its barriers counted from H₂ in the gas were on average 0.33 eV too low (21%), and its energies to free an H atom 0.48 eV too high (18%). Some of the measured barriers count from H₂ dissolved in the oxide, which could move that first error by 0.1 eV (6%) either way. Those are all in Si, SiGe, SiC or SiO₂, and no other material's, passivant's or step's energy was checked. r²SCAN's anharmonic X–H stretches were on average 2.6% from 12 measured ones, some of them on free surfaces. That failed our check, as it did no better between like cases than predicting no change. Against 10 measured levels of dangling bonds at Si and SiC under SiO₂, HSE06 was 0.58 eV off on average (28% of the gap). That failed our check, as it did no better between like cases than predicting no change. On Si its +1/0 levels were on average 0.31 eV too low (28%), and its 0/−1 levels 0.13 eV too high (12%). On SiC those of a C adatom over a second-layer C, which may not be the measured centre, were 2.01 eV too high (62%). Against 46 measured levels of main-group defects in bulk crystals, placed in the middle of such stacks' channels, HSE06 gave a value for 43, and was 0.13 eV off on average (7% of the gap). That missed our marks, but beat predicting no change between like cases. Against 24 measured levels of transition metals placed likewise, HSE06 was 0.18 eV off on average (13% of the gap). That passed our check. Against 9 measured levels in insulators, which are less surely assigned, HSE06 gave a value for 7, and was 0.54 eV off on average (8% of the insulator's calculated gap), mostly too low. That missed our marks, but beat predicting no change between like cases. Against 36 measured valence offsets at insulators, HSE06 was 0.73 eV off on average (36% of their size), mostly too low. That missed our marks, but beat predicting no change between like cases. HSE06's isotropic hyperfine couplings were a median of 22% from 9 measured ones. That missed our marks, but beat predicting no change between like cases. This stack's HSE06 barrier for holes from In₀.₅Ga₀.₅As into amorphous Al₂O₃, as a mean over its interfaces, is 1.17 eV (44%) over one laboratory's measurement. This stack's HSE06 barrier for electrons from the valence edge of In₀.₅Ga₀.₅As into amorphous Al₂O₃, as a mean over its interfaces, is 1.76 eV (52%) under the median of 2 laboratories' measurements. A 4×4 k-mesh moved r²SCAN's formation energies of seven defects by up to 0.03 eV (about 1%) in a stack on Si that is 12 Å wide, and a Si vacancy's by 0.18 eV (about 5%) in one of 11 Å. The search for forms had one round unless the method says two, and it can miss a lower one, above all in a glass. After one round, a harder search put some charge over 0.1 eV lower in r²SCAN in 18 of 70 random defects, by 0.55 eV on average (19% of those formation energies) and up to 1.3. After two, a third round did so in 8 of 50 others, by 0.47 eV on average (23% of those formation energies) and up to 1.0. A state with fewer than two unpaired electrons had our DFT code's light search for lower electronic states, and its standard one lowered none of 180 such states. In 139 defects, VASP's r²SCAN levels on the same structures differed by 0.02 eV on average (0.8% of the first layer's HSE06 gap). In 73 cases drawn at random, a wider search from another seed found a passivated form over 0.1 eV lower in r²SCAN for 21, by up to 3.44 eV (74% of its binding energy). In 69 cases, VASP's r²SCAN binding energy on the same structures differed by 0.03 eV on average (0.5%).", "notes": ["Bare: At a level outside the gap of In₀.₅Ga₀.₅As, one of the two charges would in time give its carrier to those bands. It stays at the defect here, since this thin cell's gap is wider or its own atoms hold it.", "With the passivant: None of the other charges that were tried gave HSE06 a deep level in that range. This cell can't show a shallow level."], "conventions": "Edges, levels and orbitals count from each functional's own valence edge of In₀.₅Ga₀.₅As, where that layer comes nearest to the bare defect. A built-in field makes that edge vary with depth, which moves any energy that changes the charge. A binding energy is what it takes to remove the passivant, and a reaction energy is negative where passivation gives energy off. A solid element has its r²SCAN structure, with rVV10 for As, a dense k-mesh, and no spin unless it's Cr, Mn, Fe, Co or Ni. An energy at an edge or at mid-gap has the Fermi level there in In₀.₅Ga₀.₅As, and each defect in its lowest held charge. Atoms keep their numbers in the clean stack, added ones follow those, and z runs across the layers. Each near atom is at its periodic image nearest the defect, so a bond may cross the cell's edge. An IAO charge is an atom's charge in our DFT code's intrinsic atomic orbitals.", "band_edges_eV": {"HSE06": {"In₀.₅Ga₀.₅As": {"valence": 0.0, "conduction": 0.52}, "amorphous Al₂O₃": {"valence": -4.07, "conduction": 1.37}}, "HISS": {"In₀.₅Ga₀.₅As": {"valence": 0.0, "conduction": 0.84}, "amorphous Al₂O₃": {"valence": -4.67, "conduction": 1.84}}, "TASK": {"In₀.₅Ga₀.₅As": {"valence": 0.0, "conduction": 0.83}, "amorphous Al₂O₃": {"valence": -3.77, "conduction": 2.35}}, "r²SCAN": {"In₀.₅Ga₀.₅As": {"valence": 0.0, "conduction": 0.19}, "amorphous Al₂O₃": {"valence": -3.41, "conduction": 0.96}}, "G₀W₀ from HSE06, in the bulk crystal, on HSE06's scale, with no like correction to the defect's levels": {"known_error": "G₀W₀'s edges aren't shown to be better than the hybrids'. It has no vertex terms or vibrations, its gap of Si is 1.41 eV, or 26% over the 1.12 measured at room temperature, and a start from r²SCAN made seven crystals' gaps 6 to 15% narrower.", "In₀.₅Ga₀.₅As": {"valence": -0.53, "conduction": 0.14}}}, "reaction_energy_at_mid-gap_eV": {"exchanging atoms with O₂ molecules and grey As": {"HSE06": -2.77, "HISS": -2.79, "r²SCAN": -2.97}}, "effect on the gap of In₀.₅Ga₀.₅As": {"bare, it has the charge +1 across the gap, as a fixed charge or an ionised donor; with the passivant, it is neutral across the gap": ["HSE06", "r²SCAN"], "bare, it has a deep level in the gap; with the passivant, it is neutral across the gap": ["HISS"]}, "lowest_held_charges_as_the_Fermi_level_rises_through_that_gap": {"bare": {"HSE06": ["+1"], "HISS": ["+1", "0", "−1"], "TASK": ["+1", "−1"], "r²SCAN": ["+1"]}, "passivated": {"HSE06": ["0"], "HISS": ["0"], "r²SCAN": ["0"]}}, "charge_transition_levels_eV": {"bare": {"+1/0": {"HSE06": 0.56, "HISS": 0.68, "TASK": 0.44, "r²SCAN": 0.28}, "0/−1": {"HSE06": 0.62, "HISS": 0.77, "TASK": 0.41, "r²SCAN": 0.41}}, "passivated": "No deep level was found."}, "agreement_of_the_functionals": {"all_give_the_reaction_with_the_elements_one_sign": true, "all_give_one_effect_on_the_gap": false}, "bare_at_mid-gap_in_HSE06": [{"charge": "+1", "net_spin_moment_mu_B": 0, "atoms": [{"atom": "As101", "bonds_angstrom": {"Al236": 2.502, "Ga94": 2.529, "As98": 2.541, "In93": 2.727}, "bond_angles_degrees": [100.6, 106.5, 107.2, 109.4, 110.6, 121.7], "iao_charge": -0.1, "iao_charge_in_the_clean_stack": -0.12}, {"atom": "Al184", "bonds_angstrom": {"O215": 1.718, "O187": 1.739, "O172": 1.779, "O221": 1.833}, "bond_angles_degrees": [86.6, 90.8, 97.4, 110.4, 128.7, 131.5], "iao_charge": 1.37, "iao_charge_in_the_clean_stack": 1.35}, {"atom": "O214", "bonds_angstrom": {"Al179": 1.794, "Al135": 1.822, "Al113": 1.928}, "bond_angles_degrees": [103.3, 114.1, 121.2], "iao_charge": -0.89, "iao_charge_in_the_clean_stack": -0.86}], "new_bonds_angstrom": {"As98–As101": 2.54}, "broken_bonds_angstrom": {"Al184–O214": 2.52}, "largest_move_of_a_host_atom_angstrom": {"within 5 Å": 0.9, "beyond": 0.21}, "included_correction_for_periodic_images_eV": 0.05}], "passivated_in_HSE06": [{"charge": "0", "net_spin_moment_mu_B": 0, "atoms": [{"atom": "O248", "bonds_angstrom": {"Al236": 1.718, "Ga94": 1.809}, "bond_angles_degrees": [137.4], "iao_charge": -0.87}], "new_bonds_angstrom": {"Ga94–O248": 1.81, "Al236–O248": 1.72}, "largest_move_of_a_host_atom_angstrom": {"within 5 Å": 0.45, "beyond": 0.21}, "included_correction_for_periodic_images_eV": -0.01, "near_atoms_angstrom": {"O248": [0.0, 0.0, 0.0], "Al236": [-0.06, -0.08, 1.71], "Ga94": [0.98, 0.85, -1.26], "O116": [1.57, 0.44, 2.35], "O148": [-1.42, 0.87, 2.5], "O220": [-0.46, -1.68, 2.46], "O247": [2.05, -2.12, 1.49], "As98": [-3.05, 1.44, -0.33], "As102": [2.41, 2.57, 0.16], "As85": [-0.29, 2.33, -2.91], "In93": [-2.18, -2.36, -1.91], "As86": [2.4, -0.67, -2.79], "Al223": [2.82, -0.85, 2.31], "Al225": [0.76, -2.95, 2.25], "Al179": [-3.03, 0.06, 2.55], "O201": [-3.11, -1.57, 2.16], "Al117": [-1.95, -2.81, 2.41]}}], "charges_tried_and_not_held_with_the_passivant": {"HSE06": {"+1": "the charge or a change of bonds went elsewhere in the stack"}, "r²SCAN": {"+1": "the charge or a change of bonds went elsewhere in the stack"}}, "run_times": ["r²SCAN relaxation in our DFT code, 12 runs (246 to 247 atoms): 162 to 1,293 s each on 16 vCPUs (AMD EPYC, Intel Xeon).", "search of the defect's forms with the learned potential PET-MAD, 2 runs (246 atoms): 183 to 252 s each on 16 vCPUs (AMD EPYC).", "r²SCAN single point with a search for lower states in our DFT code, 5 runs (246 to 247 atoms): 108 to 257 s each on 32 vCPUs (AMD EPYC, Intel Xeon).", "r²SCAN rough single points on the proposed forms in our DFT code, 3 runs (246 atoms): 55 to 162 s each on 16 vCPUs (AMD EPYC, Intel Xeon).", "HSE06 relaxation in our DFT code, 3 runs (246 to 247 atoms): 280 to 4,278 s each on 32 vCPUs (AMD EPYC, Intel Xeon).", "HSE06 single point with a search for lower states in our DFT code, 4 runs (246 to 247 atoms): 51 to 57 s each on one H200.", "HSE06 relaxation in our DFT code, 4 runs (246 atoms): 18 to 58 s each on one H200.", "HISS single point with a search for lower states in our DFT code, 4 runs (246 to 247 atoms): 69 to 85 s each on one H200.", "TASK single point with a search for lower states in our DFT code, 4 runs (246 to 247 atoms): 102 to 497 s each on 32 vCPUs (AMD EPYC, Intel Xeon).", "HSE06 single point with a search for lower states in our DFT code (246 atoms): 53 s on one H100.", "HISS single point with a search for lower states in our DFT code (246 atoms): 86 s on one H100."]}